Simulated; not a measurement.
{"formula": "Tl2Hg3F8", "space_group": "C2/m", "property": "band gap", "method": {"name": "HSE06, without phonons or spin–orbit coupling, but for the values that name the coupling", "program": "dft", "known_error": "In our tests on 150 semiconductors to which it gave 1 to 4 eV, HSE06 missed the measured gap by 0.3 eV on average, and was up to about 1 eV too narrow in ionic ones."}, "notes": ["HSE06's band edges were sought on its k-mesh, at points where the ground state's bands lie at or near their edges, and where its own levels pointed to a narrower gap. So a place that symmetry doesn't fix is usually taken from those bands, and is only rough.", "The change that spin–orbit coupling makes to the gap is from HSE06 made self-consistent with it.", "In our tests on five halides of Tl or Pb, HSE06's gap with the coupling was 0.4 to 1.0 eV narrower than the measured one.", "Coordinates of k are in the reciprocal axes of the conventional cell."], "structure": {"cell": {"a": 12.687, "b": 7.228, "c": 6.109, "beta": 111.59}, "sites": [["Tl", "4i", 0.2853, 0, 0.8404], ["Hg", "2a", 0, 0, 0], ["Hg", "4h", 0, 0.257, 0.5], ["F", "4i", 0.0965, 0, 0.4192], ["F", "4i", 0.3959, 0, 0.5488], ["F", "8j", 0.1049, 0.2132, 0.894]], "relaxed_in": "r²SCAN", "starting_structure": "a calculated one from the Alexandria database"}, "values": {"band_gap_eV": 2.91, "gap_type": "indirect", "valence_top_at": "near k = (0.41, 0, 0.28)", "conduction_bottom_at": "zone-boundary point k = (1, 0, 0)", "least_direct_gap_eV": 3.01, "least_direct_gap_at": "zone-boundary point k = (1, 0, 0)", "band_gap_with_spin_orbit_eV": 2.89, "least_direct_gap_with_spin_orbit_eV": 2.99}, "ground_state": {"method": "r²SCAN", "program": "dft", "energy_above_hull_meV_per_atom": 55, "band_gap_eV": 2.13, "band_gap_with_spin_orbit_eV": 2.09, "magnetic_order": "none"}, "run_times": {"this_property": ["HSE06 single point with band energies, 2 runs (13 atoms): 18 s (24 k-points, bands at 2 k-points) and 38 s (48 k-points, bands at 4 k-points) on 16 vCPUs (Intel Xeon).", "HSE06+SOC single point with band energies (13 atoms, 24 k-points, bands at 2 k-points): 43 s on 32 vCPUs (AMD EPYC).", "Together these used 38 vCPU-minutes."]}}